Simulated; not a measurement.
{"formula": "Sr3(PO4)2", "space_group": "R-3m", "property": "Seebeck coefficient against doping and temperature", "of": {"carriers": "holes"}, "method": {"name": "Boltzmann equation at a constant relaxation time, on HSE06's bands with spin–orbit coupling, as our own script fitted them to its levels and r²SCAN's", "program": "The DFT code and BoltzTraP2 26.3.1"}, "notes": ["BoltzTraP2 interpolated the bands from 86 k-points that symmetry leaves distinct, and misses further points near the edges by about 1 meV.", "Each mass is that of one parabolic band with as many holes and the same conductivity or Seebeck coefficient.", "The values without an axis are for grains of all orientations side by side.", "While one sign of carrier conducts, the coefficient depends on how the relaxation time changes with energy, and not on its length. The second set of values has scattering in proportion to the density of states, which in doped crystals missed measurements by more, nearly always falling short, and sometimes had the wrong sign.", "Doping only moves the Fermi level in the static crystal's bands, which is crude at 10²¹ per cm³. Phonon drag and polarons are left out, and whether the crystal can be so doped or so heated isn't calculated.", "The remaining notes are on the crystal's structure and ground state.", "The gap in r²SCAN is typically 20 to 30% too narrow, by our tests."], "caution": "Some of these results are doubtful; see the notes after them.", "structure": {"cell": {"a": 5.391, "c": 19.821}, "sites": [["Sr", "3a", 0, 0, 0], ["Sr", "6c", 0, 0, 0.2066], ["P", "6c", 0, 0, 0.4067], ["O", "6c", 0, 0, 0.3294], ["O", "18h", 0.156, 0.844, 0.5668]], "relaxed_in": "r²SCAN", "starting_structure": "a measured one from the Crystallography Open Database"}, "values": {"net_doping_per_cm3": [1e+18, 1e+19, 1e+20, 1e+21], "seebeck_coefficient_microvolt_per_K": {"300 K": [693, 495, 300, 126], "600 K": [784, 586, 388, 198], "900 K": [830, 632, 434, 239]}, "seebeck_coefficient_with_scattering_by_density_of_states_microvolt_per_K": {"300 K": [618, 421, 231, 73], "600 K": [718, 520, 323, 136], "900 K": [774, 576, 378, 186]}, "seebeck_coefficient_by_axis_microvolt_per_K": {"a": {"300 K": [706, 508, 312, 136], "600 K": [799, 600, 403, 212], "900 K": [847, 649, 451, 256]}, "c": {"300 K": [686, 488, 293, 119], "600 K": [773, 574, 377, 186], "900 K": [816, 617, 419, 223]}}, "conductivity_over_relaxation_time_1e18_per_ohm_m_s": {"300 K": [0.0094, 0.094, 0.93, 8.4], "600 K": [0.0072, 0.072, 0.71, 6.6], "900 K": [0.0053, 0.053, 0.53, 5.0]}, "conductivity_over_relaxation_time_by_axis_1e18_per_ohm_m_s": {"a": {"300 K": [0.0055, 0.055, 0.55, 5.3], "600 K": [0.0047, 0.047, 0.47, 4.5], "900 K": [0.0038, 0.038, 0.38, 3.6]}, "c": {"300 K": [0.017, 0.17, 1.7, 14], "600 K": [0.012, 0.12, 1.2, 11], "900 K": [0.0085, 0.085, 0.84, 7.7]}}, "fermi_level_below_the_valence_band_top_eV": {"300 K": [-0.14, -0.08, -0.02, 0.07], "600 K": [-0.35, -0.23, -0.11, 0.03], "900 K": [-0.58, -0.4, -0.23, -0.04]}, "conductivity_mass_in_electron_masses": {"300 K": [3.0, 3.0, 3.0, 3.4], "600 K": [3.9, 3.9, 3.9, 4.3], "900 K": [5.3, 5.3, 5.3, 5.7]}, "seebeck_mass_in_electron_masses": {"300 K": [4.7, 4.7, 4.7, 4.8], "600 K": [4.7, 4.8, 4.8, 4.7], "900 K": [4.5, 4.5, 4.5, 4.4]}, "highest_power_factor_over_relaxation_time_1e10_W_per_m_K2_s": {"300 K": 14, "600 K": 26, "900 K": 28}, "doping_at_that_power_factor_per_cm3": {"300 K": 7e+20, "600 K": 1e+21, "900 K": 1e+21}, "seebeck_coefficient_at_that_power_factor_microvolt_per_K": {"300 K": 149, "600 K": 198, "900 K": 239}, "gap_of_these_bands_eV": 7.43}, "ground_state": {"method": "r²SCAN", "program": "dft", "energy_above_hull_meV_per_atom": 0, "magnetic_order": "none"}, "notes_on_the_results": {"notes": ["The bands are r²SCAN's, corrected by a fit to HSE06's own levels at 48 k-points. Near the edges the fit misses a point that is left out of it by about 3 meV, on average.", "The bands have a gap of 7.43 eV, against a gap of 6.44 eV in r²SCAN with spin–orbit coupling.", "Within 0.3 eV of their top, the valence bands have maxima at the zone-boundary point k = (0, 0, 1.5) (one valley), at the zone-boundary point k = (0, 0, 1.5) (one valley, 0.02 eV lower) and at the zone-boundary point k = (0, 0, 1.5) (one valley, 0.20 eV lower). Here k is in the reciprocal axes of the conventional cell. Valleys with a barrier of under 15 meV between them count as one.", "The highest power factor is sought among the dopings of 10¹⁷ to 10²¹ per cm³ that give the coefficient the carriers' own sign, and leave the Fermi level within 0.5 eV of the gap. At 600 and 900 K it is still rising at one of those limits."], "on_the_method": {"known_error": "In our only tests with gaps over 1 eV in r²SCAN, on three oxides and TiCoSb, whose gaps reach 2.2 eV, it fell short of all 14 measured coefficients, typically by a third."}}, "run_times": {"this_property": ["r²SCAN+SOC single point with band energies, 5 runs (13 atoms, 108 k-points): from 7 s (bands at 5 k-points) to 19 s (bands at 66 k-points) on 16 vCPUs (AMD EPYC), summing to 63 s.", "Gaussian-process model of a hybrid's correction to the bands, 3 runs: 1 s each on 4 vCPUs (Intel Xeon), summing to 3 s.", "HSE06+SOC single point with band energies, 2 runs (13 atoms, 25 k-points, light settings): 1.7 min (bands at 19 k-points) and 1.9 min (bands at 24 k-points) on 16 vCPUs (AMD EPYC).", "BoltzTraP2, band interpolation and Boltzmann transport (13 atoms, 12 bands, 86 irreducible k-points): 6 s on 4 vCPUs (Intel Xeon).", "BoltzTraP2, band interpolation and search for valleys (13 atoms, 12 bands, 86 irreducible k-points): 3 s on 4 vCPUs (AMD EPYC).", "Together these used 75 vCPU-minutes."]}}